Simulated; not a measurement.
{"material": "amorphous As₄₁Ge₁₈Te₄₁", "nominal_atomic_percent": {"As": 41.0, "Ge": 18.0, "Te": 41.0}, "how_its_cells_were_made": "A learned potential (a NEP) cooled 6 melts of about 100 atoms (starting temperature 1200 K) at 0.7 K/ps, under 0.3 GPa, and another, PET-MAD, annealed them. VASP, in r²SCAN+rVV10 without spin, then relaxed each glass's atoms and volume at 0 K. The melts were cooled under a load, which was chosen to bring six trial glasses near their measured densities. So fast a quench leaves more disorder than a real glass has, and the composition may really crystallise or unmix.", "cells": 6, "density": {"method": "The volume that VASP's r²SCAN+rVV10 gave after the learned potential's quench.", "known_error": "It was about 4% under the measured density in 32 chalcogenide glasses and films.", "g_per_cm3": 5.2}, "thermal_conductivity": {"method": "Calculated by the harmonic theory of Allen and Feldman, in r²SCAN+rVV10 without spin, by our plane-wave PAW DFT code. That relaxed each cell's atoms again at its volume, to 0.003 eV/Å, and found its force constants by perturbation theory, at 300 eV and Γ. They were interpolated to 4×4×4 wavevectors, with the long-ranged forces of the Born charges. Those forces are left out in cells 1, 3 and 6, where the filled and empty levels at that k-point, which may be a defect's, lie within 0.5 eV, and the levels there are smeared by 0.05 eV. A mode's diffusivity sums its couplings to the others by the heat flux, and we gave that sum's delta function a Gaussian's standard deviation of 0.35 to 0.38 meV, which is four spacings of the lower half of the modes. The modes have Bose–Einstein statistics, and the structure is frozen at every temperature. Anharmonicity, the long free paths of sound waves, any electrons' heat and a film's interfaces are left out.", "known_error": "It usually reads low, and it failed its check on changes. For about 35 chalcogenide glasses and films at room temperature, it gave a median of about 0.75 of the measured value, and 0.6 to 1.15 for eight in ten. Most bulk selenides read about 0.7, as did Ge₂Sb₂Te₅, the best-measured film, while one laboratory's films and two Te-rich glasses mostly read high. It followed the changes among bulk Ge–Ga–Se glasses, but among like tellurides it did worse than assuming none. Other temperatures are unchecked, and many such glasses soften or crystallise below 600 K.", "numerical_tests": "In tests on about ten chalcogenide cells, another k-point moved the value at 300 K by up to 4%, and the recommended 500 eV by about 1% at most. Leaving out the Born charges' forces lowered it by 2 to 6%. VASP's force constants, with our own sum, gave 7% more in one cell. Twice the atoms moved GeSe₂'s by −1 ± 3%.", "cautions": ["Some of these results are doubtful; see the notes after them."], "at_300_k_w_per_m_k": 0.133, "its_standard_error_over_the_cells": 0.005, "by_cell_at_300_k_w_per_m_k": {"1": 0.122, "2": 0.117, "3": 0.15, "4": 0.141, "5": 0.132, "6": 0.136}, "thermal_diffusivity_at_300_k_mm2_per_s": 0.103, "by_temperature_w_per_m_k": {"100 K": 0.123, "150 K": 0.129, "200 K": 0.131, "250 K": 0.132, "300 K": 0.133, "400 K": 0.134, "500 K": 0.134, "600 K": 0.134}, "notes_on_the_results": {"cautions": ["In cell 6, some interpolated modes away from Γ are imaginary, and are left out."]}}, "minimum_thermal_conductivity": {"method": "Cahill and Pohl's formula, for comparison, with the speeds of sound from Voigt's averages of VASP's r²SCAN+rVV10 elastic constants. For those a learned potential proposed how the ions follow a strain.", "known_error": "It reads high. For about 35 chalcogenides, the value at 300 K was a median 1.3 times the measured one, and 1.1 to 2.1 for eight in ten. Such cells' Young's moduli average about 14% under the measured ones, so the speeds are probably a little low.", "longitudinal_and_transverse_speeds_km_per_s": [2.43, 1.34], "at_300_k_w_per_m_k": 0.29, "at_high_temperature_w_per_m_k": 0.29}, "thermodynamics": {"method": "Our harmonic sums over the same r²SCAN+rVV10 modes of our DFT code, at constant volume.", "known_error": "They weren't checked against measurements. They leave out anharmonicity, expansion, the glass transition and the configurational entropy.", "heat_capacity_j_per_g_k": {"100 K": 0.191, "150 K": 0.223, "200 K": 0.237, "250 K": 0.245, "300 K": 0.249, "400 K": 0.253, "500 K": 0.256, "600 K": 0.257}, "vibrational_entropy_at_300_k_j_per_k_and_mole_of_atoms": 43.3, "zero_point_energy_mev_per_atom": 23.8}, "vibrations": {"method": "Our sums over the same harmonic r²SCAN+rVV10 modes and Allen–Feldman diffusivities of our DFT code, with the cells pooled. A participation ratio is 1 where all atoms share a mode's energy equally.", "known_error": "They weren't checked against measurements. In four cells of various glasses, VASP's wavenumbers agreed within about 5 cm⁻¹ (root mean square). So small a cell describes the lowest band poorly, and overstates a localised mode's participation ratio.", "columns": ["per cent of the modes", "their mean diffusivity in mm²/s", "per cent of the conductivity at 300 K", "their mean participation ratio at Γ", "per cent of the infrared intensity at Γ, by the Born charges of cells 2, 4 and 5"], "by_wavenumber_per_cm": {"0 to 20": [2.3, 0.493, 11.6, 0.32, 0.6], "20 to 40": [9.4, 0.281, 26.8, 0.39, 3.5], "40 to 60": [12.7, 0.19, 24.3, 0.4, 6.8], "60 to 80": [12.8, 0.136, 17.5, 0.43, 8.0], "80 to 100": [9.9, 0.092, 9.2, 0.38, 5.7], "100 to 120": [6.0, 0.044, 2.6, 0.25, 5.8], "120 to 140": [3.8, 0.022, 0.8, 0.14, 6.2], "140 to 160": [4.6, 0.018, 0.8, 0.11, 11.1], "160 to 180": [5.5, 0.016, 0.9, 0.1, 9.7], "180 to 200": [7.6, 0.017, 1.2, 0.11, 12.7], "200 to 220": [9.7, 0.025, 2.2, 0.16, 11.8], "220 to 240": [8.5, 0.018, 1.4, 0.13, 10.3], "240 to 260": [5.4, 0.012, 0.6, 0.1, 5.7], "260 to 280": [1.8, 0.004, 0.1, 0.05, 2.3], "280 to 300": [0.1, 0.0, 0.0, 0.03, 0.0]}}, "dielectric_response": {"method": "Perturbation theory in r²SCAN+rVV10 by our DFT code, on one shifted k-point, with the ions' part from the harmonic modes at Γ. One soft mode can dominate that part in a cell, so these are medians over cells 2, 4 and 5.", "known_error": "These weren't checked against measurements, and defect levels in a quenched cell's gap can inflate them. In 99 chalcogenide cells the electronic constant was a median 6% above that of a method in VASP, and the static one 9%. In cells 2, 4 and 5, the program warned that the k-points may be too few for this response.", "electronic_dielectric_constant": 15.5, "static_dielectric_constant": 21.9, "mean_born_charges_e": {"As": 0.22, "Ge": 1.83, "Te": -1.01}}, "run_times": ["r²SCAN+rVV10 relaxation, perturbation theory and Allen–Feldman sums in our DFT code, 3 runs (98 to 102 atoms): 888 to 1,035 s each on 16 vCPUs (AMD EPYC).", "r²SCAN+rVV10 relaxation, perturbation theory with a field and Allen–Feldman sums in our DFT code, 3 runs (98 to 102 atoms): 1,152 to 2,656 s each on 16 vCPUs (AMD EPYC)."]}